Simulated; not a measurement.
{"formula": "B2CS", "space_group": "I-42d", "property": "point defect", "of": {"defect": "P on C's site"}, "method": {"name": "HSE06 supercell at one k-point, with the atoms held where r²SCAN left them after a search in PBEsol, and corrected for its size", "program": "VASP 6.6.1, with our DFT code for the band gap and the permittivities, and pydefect 0.10.1 for the correction"}, "notes": ["Charges from +1 to −1 were calculated, in a supercell of 96 atoms whose images lie 9.7 Å apart. There, at one mean-value k-point, away from Γ, VASP relaxed seven defect structures with PBEsol, and then, with r²SCAN, the best at each charge that the defect held. A relaxation stops, often at its first step in the second functional, once it is predicted to gain under 4 meV more in the first or 8 meV in the second, and that gain is counted. One that runs out of steps may have up to 50 meV left. The size correction (after Kumagai and Oba) uses a static permittivity of 8.2 to 9.3 by axis.", "Only the nearest neighbours are listed, so longer bonds may be left out.", "A shallow level's depth isn't the hybrid's own, since the model takes its mass and permittivity from the study in r²SCAN.", "The remaining notes are on the crystal's structure and ground state.", "The gap in r²SCAN is typically 20 to 30% too narrow, by our tests."], "caution": "Some of these results are doubtful; see the notes after them.", "structure": {"cell": {"a": 4.149, "c": 8.201}, "sites": [["B", "8d", 0.1853, 0.25, 0.125], ["C", "4a", 0, 0, 0], ["S", "4b", 0, 0, 0.5]], "relaxed_in": "r²SCAN", "starting_structure": "a calculated one from the Alexandria database"}, "values": {"host_band_gap_eV": 2.22, "stable_charges": [1, 0], "transition_levels": [{"charges": "+1/0", "above_valence_band_eV": 2.15, "below_conduction_band_eV": 0.07, "kind": "shallow donor"}]}, "ground_state": {"method": "r²SCAN", "program": "our DFT code", "energy_above_hull_meV_per_atom": 75, "magnetic_order": "none"}, "notes_on_the_results": {"notes": ["VASP then ran HSE06 on two of the defect's structures and on the perfect cell, with the atoms held. Those are the states that were stable in r²SCAN or might become so, and the hybrid hasn't tested any other charge. The valence-band top is the perfect cell's highest level, moved by r²SCAN's step from its k-point to the true top, and the gap of 2.2 eV is HSE06's by our DFT code.", "As the Fermi level rises through the gap, the defect's charge goes from +1 to 0. (+1/0) is shallow: no deeper state of its electron was found, and a hydrogen-like model with a calculated band mass of 0.39 free-electron masses binds it by roughly 0.066 eV. No negative state was found to be stable in the gap.", "Counting from the valence-band top, the study from r²SCAN's energies, in the same gap, has (+1/0) shallow, about 0.066 eV from the conduction-band bottom by a hydrogen-like model.", "At a charge of +1, it has 4 B at 1.90 Å, where C had 4 B at 1.65 Å.", "In HSE06 some of the charge is in a band at a charge of 0, so that state is left out.", "At a charge of −1 the extra electrons spread widely from each of the search's usual starting structures that settled in PBEsol, whose conduction band lies too low. So two distorted starting structures were relaxed again at a k-point where that band lies 0.48 eV higher. None gave a settled structure with those electrons localised in the gap. A DX centre isn't ruled out.", "These further numbers aren't settled. A state at a charge of 0 isn't counted, since some of the charge is in a band. If it is counted, then by HSE06's own states, at +1 and 0, (+1/0) lies 0.07 eV below the conduction-band bottom. The energy of so spread an electron depends on the cell. At its one k-point, the perfect crystal's lowest empty level lies 0.34 eV above the conduction-band bottom, and the electron gains up to 0.15 eV by exchange with itself."], "on_the_method": {"known_error": "Twenty donors' levels were 0.13 eV from measured ones on average, but the eight deeper than 0.1 eV were 0.3 off and the worst 1.2."}}, "run_times": {"this_property": ["Our DFT code, r²SCAN single point (8 atoms, 128 k-points): 4 s on 4 vCPUs (Intel Xeon).", "Our DFT code, HSE06 single point with band energies (8 atoms, 147 k-points, bands at 1 k-point): 2.6 min on 16 vCPUs (Intel Xeon).", "Our DFT code, r²SCAN single point with band energies (8 atoms, 245 k-points, bands at 4 k-points): 5 s on 4 vCPUs (Intel Xeon).", "Our DFT code, r²SCAN DFPT Γ-point phonons, permittivity and Born charges with their ground state (8 atoms, 200 k-points, 11×11×11 k-mesh for the density and further k-points of its own for the field's response): 18 s on 16 vCPUs (AMD EPYC).", "pydefect, finite-size charge corrections, 7 runs: 2 to 3 s each on 4 vCPUs, summing to 18 s.", "Its runs, timed or not, include those on the perfect crystal, and the semilocal search for the defect's structures."]}}